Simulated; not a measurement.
{"formula": "HgNbI6", "space_group": "C2/m", "property": "band gap", "method": {"name": "HSE06, without phonons or spin–orbit coupling", "program": "dft", "known_error": "In our one test on a magnet of a 4d or 5d metal HSE06's gap was about 2 eV wider than the measured one, and in 44 magnetic insulators of 3d metals it missed by 0.7 eV on average."}, "notes": ["Whether the gap is direct is judged in the zone of the magnetic cell, which is twice as large as the crystal's primitive cell and folds its bands.", "Spin–orbit coupling, which is left out, may narrow this gap.", "In our tests on 207 iodides, it took 0.2 eV off the gap in the median, and up to 0.5.", "An atomic sphere holds only a third to three quarters of a 4d or 5d ion's spin.", "The remaining notes are on the crystal's structure and ground state.", "r²SCAN+rVV10 can choose the wrong magnetic order, or give one to a crystal that really has none."], "values": {"band_gap_eV": 1.41, "gap_type": "indirect", "least_direct_gap_eV": 1.45, "band_gap_with_spin_orbit_eV": null, "sizes_of_the_largest_moments_within_atomic_spheres_μB": {"Nb": 0.71}}, "structure": {"cell": {"a": 7.383, "b": 12.142, "c": 7.338, "beta": 111.47}, "sites": [["Hg", "2a", 0, 0, 0], ["Nb", "2d", 0, 0.5, 0.5], ["I", "4i", 0.2731, 0, 0.7221], ["I", "8j", 0.2378, 0.3355, 0.7425]], "relaxed_in": "r²SCAN+rVV10", "starting_structure": "a calculated one from the Alexandria database"}, "ground_state": {"method": "r²SCAN+rVV10", "program": "dft", "energy_above_hull_meV_per_atom": 43, "band_gap_eV": 0.87, "band_gap_with_spin_orbit_eV": 0.8, "magnetic_order": "antiferromagnetic"}, "notes_on_the_results": {"notes": ["HSE06 with spin–orbit coupling isn't set up here for magnets. The change that the coupling makes in r²SCAN+rVV10 would leave a gap of 1.34 eV, but what it does to this partly filled shell there needn't hold in HSE06."]}, "run_times": {"this_property": ["HSE06 single point with band energies (16 atoms, 18 k-points, bands at 10 k-points, spin-polarised): 2.4 min on 32 vCPUs (Intel Xeon)."]}}